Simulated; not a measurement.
{"formula": "TiTaFe2Ir2Al2", "space_group": "P-4m2", "property": "orbital make-up of the electronic states", "method": {"name": "r²SCAN, with Löwdin's projections of the states", "program": "our DFT code", "known_error": "In our tests on 61 crystals, our DFT code and VASP agreed within 0.05 eV on a centre and 1 point on a share nine times in ten, but another choice of orbitals often changes a share by 10 to 60% of itself, and typically moves a centre by 0.1 eV, or by 0.3 for an early metal's d and 0.7 for a metal's p."}, "notes": ["Our DFT code projects the states on free atoms' orbitals, made orthogonal by Löwdin's method, and our own script averages over energy, so counts and shares are approximate.", "A shell's centre is the mean energy of the middle 80% of its filled states, over all its element's atoms, and its marks are the means around their 10% and 90% points. Its count includes its share of the bonds, so a formally empty shell has one too.", "Energies are from the Fermi level, and states are counted down to −12 eV, or −17 for Ti 3d, Ta 5d and Al 3p. A shell may have gaps between its marks, so its centre is a mean and needn't be a level. Weight in a distant band can pull a mark far out, and the centre too.", "Densities of states are of both spins, and are converged to about 5%, except beside narrow peaks and in dips. Those at the Fermi level are averaged over about 0.1 eV, so beside a steep edge they take in its tail.", "The rest of the states lies in shells that aren't named, such as most elements' outer s, or in no orbital, as between the atoms. Most metals' empty p shells aren't projected on, so their neighbours' counts and shares take in part of that weight.", "These states are calculated without spin–orbit coupling, which would split Ir 5d and Ta 5d.", "The remaining notes are on the crystal's structure and ground state.", "r²SCAN puts the magnetic metals Cr, Fe and Co too low in energy beside many of their compounds, so one that has been made can seem unstable, most of all where that element is among its competing phases.", "r²SCAN can give a metal moments that are too large, or that the real one lacks, and can choose the wrong order."], "values": {"filled_shells": {"Ti 3d": {"electrons_per_atom": 2.8, "centre_eV": -2.65, "lower_mark_eV": -5.4, "upper_mark_eV": -0.8}, "Ta 5d": {"electrons_per_atom": 3.9, "centre_eV": -3.64, "lower_mark_eV": -6.3, "upper_mark_eV": -1.3}, "Fe 3d": {"electrons_per_atom": 7.0, "centre_eV": -1.7, "lower_mark_eV": -3.9, "upper_mark_eV": -0.6}, "Ir 5d": {"electrons_per_atom": 8.0, "centre_eV": -3.89, "lower_mark_eV": -5.6, "upper_mark_eV": -1.7}, "Al 3p": {"electrons_per_atom": 2.5, "centre_eV": -3.99, "lower_mark_eV": -6.8, "upper_mark_eV": -1.3}}, "states_at_the_fermi_level_per_eV_per_atom": 0.25, "mean_states_per_eV_per_atom_in_ranges_from_the_fermi_level": {"−1.5 to 0 eV": 0.86, "−0.3 to 0 eV": 0.32, "0 to 0.3 eV": 0.27, "0 to 1.5 eV": 0.41}, "shares_at_the_fermi_level_percent": {"Fe 3d": 45, "Ir 5d": 18, "Ti 3d": 10, "Al 3p": 10, "Ta 5d": 8, "the rest": 9}, "states_at_the_fermi_level_per_eV_per_atom_of_its_element": {"Ti 3d": 0.21, "Ta 5d": 0.17, "Fe 3d": 0.45, "Ir 5d": 0.18, "Al 3p": 0.1}}, "structure": {"cell": {"a": 4.306, "c": 5.944}, "sites": [["Ti", "1a", 0, 0, 0], ["Ta", "1c", 0.5, 0.5, 0.5], ["Fe", "2g", 0, 0.5, 0.2483], ["Ir", "2g", 0, 0.5, 0.7518], ["Al", "1b", 0.5, 0.5, 0], ["Al", "1d", 0, 0, 0.5]], "relaxed_in": "r²SCAN", "starting_structure": "a calculated one from the Open Quantum Materials Database"}, "ground_state": {"method": "r²SCAN", "program": "our DFT code", "energy_above_hull_meV_per_atom": 5, "magnetic_order": "antiferromagnetic"}, "notes_on_the_results": {"notes": ["Within 1.5 eV of the Fermi level the density of states, per eV and atom and averaged over about 0.1 eV, is highest (1.46) at the lower end of that range. Within 1.5 eV of the Fermi level it is lowest (0.12) at +1.00 eV."]}, "run_times": {"this_property": ["Our DFT code, r²SCAN single point with density of states (16 atoms, 7×7×7 k-mesh, 12×12×12 k-mesh for the density of states, spin-polarised): 3.3 min on 16 vCPUs (AMD EPYC)."]}}